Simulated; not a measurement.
{"material": "amorphous Zn₈₀Si₂₀ oxide", "family": "amorphous oxide semiconductors", "design": {"base": "Zn", "second": "Si", "second_percent": 20, "third": null, "third_percent": 0, "fourth": null, "fourth_percent": 0}, "nominal_atomic_percent": {"O": 54.55, "Si": 9.09, "Zn": 36.36}, "method": "One cell of this glass, which learned potentials quenched from the melt and DFT then relaxed. One cell's values scatter about the glass's. Springs kept the hot anions from pairing. So fast a quench leaves more disorder than a real glass has, and the composition may really crystallise or unmix. VASP then calculated the cells in r²SCAN+rVV10 at one k-point, without spin. A cell counts as relaxed if no force is over 0.15 eV/Å. A learned potential proposes how the ions follow a strain or a field, and directions in which it slides are pinned. That can leave one cell's modulus a fifth too high. The moduli are Voigt's averages, an upper bound. Neighbours are counted within 1.32 times the cation's usual distance to its three nearest anions, and their means are over the cations. The mean bond length averages each kind of bond's median. The formation energy is from the elements' crystals and molecules, whose runs had their own cutoff and k-meshes, with no correction. The electrons' responses are plain r²SCAN's. ε∞ is from our DFT code, by perturbation theory on a 3×3×3 mesh, with the cells as VASP had relaxed them. The ions' part of κ is VASP's, with Born charges from a finite field at one k-point. The spectrum is VASP's, of independent electrons on a 3×3×3 mesh, with the empty bands raised by HSE06's shift. Tauc's line is fitted where α is 30,000 to 200,000 per cm, and no gap is given where it ends well below the cells' lowest transitions. The index is at 633 nm, from our DFT code's ε∞, with that spectrum's dispersion.", "check_against_measurements": {"summary": "Against measurements on dense films and bulk glasses of oxides and oxynitrides, this method's mean error, and its root-mean-square error in a change, were: density 1% low and 5% (45 cases); Young's modulus 18% low and 21% (29 cases); index 1% high and 3% (34 cases); dielectric constant κ 3% low and 37% (76 cases); Tauc gap 13% low and 23% (31 cases, and 1 with no value). Over amorphous materials of all sorts, they were 1% high and 2% for 50 bond lengths, and 1% high and 13% for 53 coordination numbers. No formation energy or thermal conductivity was compared. Those cases had ε∞ from VASP's finite field at one k-point, so the index and κ with our DFT code's ε∞ haven't been compared with measurements.", "properties": {"density": {"bar": "met", "least_change_taken_as_resolved": "12%"}, "Young's modulus": {"bar": "missed, with an error in a change of 21% (23% among films), against a bar of 11% and 64% for predicting no change", "least_change_taken_as_resolved": "26%"}, "refractive index": {"bar": "missed, with an error in a change of 4.1% among films, against a bar of 3.5% and 19% for predicting no change", "least_change_taken_as_resolved": "7%"}, "dielectric constant κ": {"bar": "missed, with an error in a change of 37% (45% among films), against a bar of 15% and 90% for predicting no change", "least_change_taken_as_resolved": "57%"}, "mean bond length": {"bar": "missed, with an error in a change of 2.7% among films, against a bar of 2% and 22% for predicting no change", "least_change_taken_as_resolved": "4%"}, "mean coordination number": {"bar": "missed, with an error in a change of 13% (15% among films), against a bar of 10% and 69% for predicting no change", "least_change_taken_as_resolved": "17%"}}}, "atoms_in_the_cell": {"O": 54, "Si": 9, "Zn": 36}, "density_g_per_cm3": 4.911, "youngs_modulus_gpa": 84.782, "mean_coordination": 4.222, "mean_bond_length_angstrom": 1.926, "formation_energy_ev_per_atom": -1.935, "static_dielectric_constant": 12.444, "refractive_index": 1.925, "bulk_modulus_gpa": 100.786, "shear_modulus_gpa": 31.175, "electronic_dielectric_constant": 3.584, "hse06_gap_between_levels_at_gamma_ev": 3.128, "failures": [], "structure_from_the_learned_potential": {"cubic_cell_side_angstrom": 10.747, "positions_angstrom": {"O": [[1.369, 6.505, 7.911], [0.786, 1.194, 3.709], [5.242, 2.591, 4.573], [6.352, 8.269, 9.91], [7.371, 3.867, 9.243], [9.278, 0.029, 6.406], [2.608, 7.187, 2.526], [3.984, 0.009, 7.719], [1.98, 2.645, 9.907], [8.029, 8.94, 3.906], [9.253, 5.401, 6.219], [5.119, 7.004, 5.158], [4.478, 5.005, 2.739], [7.506, 4.962, 3.67], [4.875, 3.999, 10.261], [8.082, 10.415, 0.597], [10.509, 5.919, 2.994], [1.895, 4.983, 1.25], [10.137, 3.376, 3.924], [2.168, 3.426, 4.238], [0.648, 2.248, 6.162], [0.922, 10.485, 1.16], [5.077, 2.289, 7.919], [6.649, 2.749, 0.885], [7.194, 7.138, 6.607], [9.808, 7.996, 6.564], [1.011, 7.433, 0.478], [8.776, 7.821, 0.885], [2.789, 3.623, 7.28], [6.891, 5.434, 0.531], [8.994, 1.211, 2.802], [1.98, 6.325, 5.109], [5.638, 8.377, 2.547], [10.018, 2.801, 8.39], [2.488, 9.097, 6.542], [5.17, 0.577, 10.044], [3.472, 6.571, 10.695], [5.957, 4.723, 6.388], [1.324, 0.16, 8.177], [2.951, 1.207, 5.327], [3.416, 2.376, 1.627], [8.831, 6.465, 8.572], [7.636, 2.335, 6.11], [4.78, 6.577, 7.821], [2.829, 8.868, 9.152], [0.544, 8.981, 4.303], [0.28, 2.663, 1.589], [6.686, 0.142, 8.106], [3.727, 9.389, 0.913], [3.413, 9.788, 3.477], [5.768, 10.233, 5.343], [5.483, 0.209, 2.251], [10.231, 5.265, 10.403], [10.462, 8.958, 9.402]], "Si": [[1.608, 2.015, 4.917], [2.585, 9.932, 7.935], [2.273, 6.592, 1.059], [8.771, 6.757, 6.936], [5.226, 0.748, 8.454], [10.292, 2.103, 2.961], [4.533, 9.562, 2.302], [6.488, 4.013, 10.579], [5.716, 6.333, 6.556]], "Zn": [[3.69, 6.395, 3.995], [6.31, 5.478, 2.385], [3.123, 6.927, 8.579], [0.936, 7.27, 3.636], [9.259, 4.442, 8.877], [7.886, 1.401, 1.329], [6.35, 8.412, 4.586], [4.961, 1.544, 0.891], [6.761, 3.331, 7.539], [3.734, 4.328, 1.016], [1.933, 5.109, 6.561], [1.077, 7.765, 6.254], [9.818, 9.528, 0.357], [6.85, 3.706, 4.871], [7.616, 8.912, 2.045], [10.205, 9.952, 7.839], [7.682, 6.965, 10.167], [9.945, 6.374, 1.24], [7.344, 0.292, 6.292], [6.918, 10.049, 9.878], [9.273, 5.122, 4.328], [4.64, 8.134, 10.507], [1.106, 2.171, 8.134], [1.786, 1.509, 0.841], [0.972, 4.365, 2.99], [0.684, 3.856, 10.685], [9.517, 9.387, 4.961], [4.085, 2.639, 6.191], [5.701, 0.848, 4.024], [3.898, 3.196, 3.351], [3.602, 3.391, 8.98], [0.035, 7.002, 9.291], [3.728, 10.104, 5.393], [1.829, 9.257, 0.007], [9.509, 2.152, 6.589], [1.467, 10.096, 3.043]]}}, "structure_relaxed_by_dft": {"cubic_cell_side_angstrom": 10.548, "positions_angstrom": {"O": [[1.186, 6.235, 7.732], [0.585, 1.245, 3.796], [5.288, 2.306, 4.398], [6.209, 8.258, 9.698], [7.169, 3.901, 9.029], [9.223, 0.153, 6.275], [2.586, 7.035, 2.489], [4.107, 10.321, 7.465], [1.847, 2.556, 9.792], [7.916, 8.8, 3.782], [9.338, 5.277, 6.163], [4.908, 6.921, 5.163], [4.385, 4.85, 2.762], [7.187, 5.174, 3.613], [4.751, 3.825, 10.097], [8.134, 10.457, 0.554], [10.17, 6.0, 2.991], [1.753, 4.788, 1.426], [9.903, 3.483, 3.907], [2.222, 3.328, 4.109], [0.697, 2.65, 6.154], [0.971, 10.256, 1.135], [4.864, 2.232, 7.71], [6.671, 2.744, 0.871], [7.119, 6.856, 6.416], [9.637, 7.906, 6.423], [0.938, 7.253, 0.512], [8.558, 7.799, 0.843], [2.882, 4.066, 7.196], [6.677, 5.453, 0.531], [8.377, 1.353, 3.146], [1.697, 5.961, 4.916], [5.534, 7.936, 2.519], [9.712, 2.624, 8.354], [2.535, 8.831, 6.226], [4.916, 0.582, 9.845], [3.312, 6.195, 10.434], [5.655, 4.564, 6.207], [1.433, 0.093, 7.895], [2.837, 1.232, 5.407], [3.432, 2.177, 1.566], [8.697, 6.37, 8.459], [7.522, 2.407, 5.92], [4.815, 6.493, 7.856], [2.77, 8.521, 8.861], [0.578, 8.965, 4.226], [10.16, 2.314, 1.495], [6.694, 0.349, 8.042], [3.722, 9.016, 0.784], [3.469, 9.673, 3.33], [5.862, 10.093, 5.144], [5.681, 10.445, 2.083], [9.971, 5.078, 10.333], [10.378, 8.81, 9.229]], "Si": [[1.564, 2.057, 4.898], [2.648, 9.585, 7.649], [2.187, 6.371, 1.058], [8.698, 6.621, 6.838], [5.134, 0.726, 8.275], [9.823, 2.099, 3.109], [4.524, 9.205, 2.16], [6.34, 4.008, 10.412], [5.58, 6.184, 6.471]], "Zn": [[3.525, 6.137, 4.029], [5.995, 5.94, 2.342], [3.029, 5.967, 8.147], [0.886, 7.322, 3.462], [9.063, 4.335, 8.809], [8.269, 1.718, 1.054], [6.27, 8.213, 4.536], [5.124, 1.449, 0.962], [6.59, 3.233, 7.376], [3.644, 4.215, 1.049], [1.1, 4.693, 6.428], [1.123, 7.516, 6.117], [9.733, 9.389, 0.369], [6.635, 3.684, 4.578], [7.454, 8.987, 1.949], [10.06, 9.72, 7.655], [7.473, 6.917, 9.94], [9.549, 6.249, 1.247], [7.273, 0.346, 6.216], [6.836, 9.99, 9.802], [8.929, 5.212, 4.251], [4.419, 7.812, 9.793], [0.927, 1.923, 8.163], [1.93, 1.306, 0.75], [0.999, 4.627, 3.362], [0.538, 3.642, 0.265], [9.363, 9.332, 4.828], [4.053, 2.913, 6.0], [6.468, 0.796, 3.723], [3.949, 2.951, 3.259], [3.449, 3.215, 8.823], [0.081, 6.846, 9.211], [3.881, 10.094, 5.217], [1.855, 8.998, 10.483], [9.33, 2.225, 6.471], [1.572, 10.011, 3.006]]}}, "run_times": ["melt and quench on the learned potential PET-MAD-S 1.6, 6 runs (99 atoms): 2,000 to 5,266 s each on 16 vCPUs (Intel Xeon).", "r²SCAN response to a field in our DFT code, 4 runs (99 atoms): 23 to 25 s each on one H100."]}